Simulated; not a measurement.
{"formula": "La8Ir5Cu", "space_group": "I-4", "property": "Mössbauer parameters", "of": {"nucleus": "193Ir"}, "method": {"name": "r²SCAN", "program": "dft", "known_error": "These runs use's own PAW data, which differ from the ground state's."}, "notes": ["Spin–orbit coupling is left out, which can move the gradients at and beside Ir. In our tests it moved some heavy elements' by next to nothing, and Bi's in Bi₂Se₃ by over half."], "structure": {"cell": {"a": 9.071, "c": 8.948}, "sites": [["La", "8g", 0.0559, 0.302, 0.9269], ["La", "8g", 0.0607, 0.1864, 0.3227], ["Ir", "2a", 0, 0, 0], ["Ir", "8g", 0.1341, 0.2458, 0.624], ["Cu", "2c", 0, 0.5, 0.25]], "relaxed_in": "r²SCAN", "starting_structure": "a calculated one from the Alexandria database"}, "values": {"sites": {"Ir1": {"isomer_shift_mm_per_s": 2.93, "quadrupole_splitting_mm_per_s": -4.26, "Vzz_1e21_V_per_m2": -27.6, "asymmetry": 0, "Vzz_axis": "along c"}, "Ir2": {"isomer_shift_mm_per_s": 2.98, "quadrupole_splitting_mm_per_s": -4.67, "Vzz_1e21_V_per_m2": -30.1, "asymmetry": 0.21, "Vzz_axis": "at right angles to c"}}, "mean_isomer_shift_mm_per_s": 2.97}, "ground_state": {"method": "r²SCAN", "program": "dft", "energy_above_hull_meV_per_atom": 9, "magnetic_order": "none"}, "notes_on_the_results": {"notes": ["The parameters are for atoms at rest. Velocities are for the γ ray of 73 keV. The splitting has the sign of eQVzz, for the ground level's tabulated quadrupole moment Q of +751 mb (Stone, IAEA, INDC(NDS)-0833, 2021). A site's number counts its element's sites in the structure's order.", "By Löwdin's projections in the DFT code, Ir1's d orbitals hold 8.17 electrons, and dxy + dx²−y² − (dxz + dyz)/2 − dz² is −0.05, with z along the axis of Vzz; Ir2's d orbitals hold 8.16 electrons, and dxy + dx²−y² − (dxz + dyz)/2 − dz² is −0.06, with z along the axis of Vzz. These counts move charge from anions to cations, so they compare only between sites with like neighbours, and to about 0.03 electron. A positive imbalance makes Vzz more positive, but uneven p orbitals, which aren't counted, often outweigh it.", "The isomer shift is against Ir metal, from the density at the nucleus by a straight line that is fitted to the measured shifts of 7 sites. So few sites make the known error itself unsure, and five of them are complex ions, which we calculated in salts of our own choice."]}, "run_times": {"this_property": ["r²SCAN single point with electric field gradients (14 atoms, 500 k-points): 5.3 min on 4 vCPUs (Intel Xeon).", "r²SCAN single point with electric field gradients on a coarser k-mesh as a check (14 atoms, 256 k-points): 2.4 min on 4 vCPUs (Intel Xeon).", "r²SCAN single point (14 atoms, 256 k-points): 55 s on 16 vCPUs (Intel Xeon).", "Together these used 46 vCPU-minutes."]}}